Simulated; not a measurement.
{"material": "amorphous Fe₆₈B₂₃Nb₉", "nominal_atomic_percent": {"B": 23.0, "Fe": 68.0, "Nb": 9.0}, "how_its_cells_were_made": "The learned potential PET-OMat-S 1.0 cooled 4 melts of about 100 atoms (starting temperature 2900 to 3400 K) at 80 to 93 K/ps, with its pressure corrected to DFT's, to 45% of their starting temperature, and then to 300 K in a few ps. VASP, in r²SCAN at one k-point, with collinear spin from a ferromagnetic start, then relaxed each glass's atoms and volume at 0 K. So fast a quench leaves more disorder than a real glass has, and the composition may really crystallise or unmix.", "cell": "Number 3 of 4. One cell's values scatter about the glass's.", "atoms_in_the_cell": {"B": 23, "Fe": 68, "Nb": 9}, "structure": {"method": "A learned potential's quench, relaxed in r²SCAN by VASP.", "cubic_cell_side_angstrom": 10.316, "positions_angstrom": {"B": [[0.35, 9.36, 6.51], [0.36, 2.21, 5.95], [6.09, 2.82, 2.53], [2.31, 9.84, 0.89], [7.98, 4.98, 1.39], [9.19, 7.66, 0.79], [4.97, 8.01, 0.61], [10.31, 0.02, 3.17], [0.38, 7.7, 7.18], [2.89, 0.96, 0.22], [2.96, 2.86, 2.63], [4.26, 3.66, 10.14], [4.08, 7.91, 9.33], [0.58, 3.94, 5.4], [0.23, 2.62, 1.29], [8.17, 9.04, 4.47], [3.4, 6.9, 6.29], [9.15, 0.6, 9.9], [1.38, 3.48, 2.41], [7.04, 3.55, 8.93], [7.62, 9.07, 7.88], [6.77, 1.31, 5.41], [4.16, 5.39, 3.82]], "Fe": [[0.48, 7.73, 9.63], [7.9, 0.63, 3.54], [3.44, 0.34, 6.3], [6.12, 8.18, 9.1], [10.13, 4.56, 1.63], [2.47, 7.02, 8.27], [1.63, 1.13, 2.05], [4.78, 6.27, 7.75], [2.74, 7.85, 0.69], [0.26, 9.45, 0.89], [4.4, 5.9, 10.24], [3.21, 1.23, 3.95], [0.76, 1.31, 9.96], [7.21, 2.9, 4.4], [5.14, 6.92, 5.09], [8.79, 8.41, 6.39], [0.39, 3.71, 9.66], [5.52, 0.89, 3.68], [7.58, 7.11, 4.64], [6.33, 8.61, 3.04], [9.79, 9.65, 8.4], [8.51, 2.68, 10.2], [0.75, 3.65, 7.4], [1.23, 0.32, 4.89], [4.69, 10.03, 10.03], [3.79, 4.86, 5.97], [4.34, 8.52, 7.25], [1.52, 5.89, 6.1], [8.78, 6.44, 2.59], [2.47, 2.66, 5.95], [8.72, 8.88, 2.44], [2.37, 4.15, 4.15], [1.99, 9.11, 2.95], [2.62, 6.85, 4.21], [4.38, 4.37, 1.87], [1.63, 5.69, 0.01], [4.4, 7.13, 2.46], [7.14, 2.33, 7.24], [4.99, 2.24, 6.07], [0.63, 7.12, 1.87], [9.48, 1.89, 8.14], [8.65, 7.34, 8.6], [5.3, 0.44, 7.82], [0.39, 5.81, 8.27], [5.77, 2.05, 9.58], [6.82, 5.66, 9.08], [8.73, 4.38, 8.22], [2.36, 3.19, 0.59], [6.95, 7.01, 0.91], [6.75, 0.94, 1.28], [4.44, 1.97, 1.4], [6.83, 7.18, 6.99], [7.42, 0.52, 8.83], [1.17, 0.87, 7.26], [4.61, 3.27, 3.99], [2.19, 8.54, 6.05], [8.16, 3.1, 2.22], [8.05, 9.18, 0.03], [2.79, 4.62, 8.45], [2.41, 5.54, 2.19], [5.16, 3.97, 8.29], [0.34, 5.37, 3.82], [8.91, 3.37, 5.98], [9.27, 0.99, 1.59], [9.22, 5.79, 10.28], [6.33, 3.95, 0.59], [4.0, 9.07, 4.4], [4.22, 9.78, 2.04]], "Nb": [[10.18, 2.4, 3.73], [0.06, 8.09, 4.47], [8.94, 0.59, 5.92], [6.41, 4.7, 6.07], [6.31, 9.47, 5.74], [2.3, 9.6, 8.85], [3.23, 2.06, 8.58], [6.46, 5.25, 3.15], [9.24, 5.85, 6.14]]}}, "density": {"method": "The volume that VASP's r²SCAN gave after the learned potential's quench.", "known_error": "Against 31 measured amorphous metals it was 3% high on average, and its root-mean-square error in a change was 9%.", "g_per_cm3": 7.39}}